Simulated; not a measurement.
{"formula": "NiRhS4", "space_group": "P2_1/c", "property": "magnetic ground state among collinear orders", "method": {"name": "r²SCAN", "program": "dft", "known_error": "On metals of V to Ni other than oxides and halides in our tests, it told rightly whether a magnet has a net moment or is an antiferromagnet in 82 of 96, made strong magnets' net moments 14% too large on average, and gave moments to 13 of 22 that have no magnetic order. Its competing phases and elements may have used any of our builds. Put on one zero, their energies agreed within 0.13 meV per atom in nine of ten, but about one magnetic run in fifty ended in another state."}, "notes": ["The moments are spins alone, and a site's is that within a sphere whose radius is about 0.4 of its atom's shortest bond.", "Plain r²SCAN's moments in the antiferromagnetic metals that we tested were about right where the measured ones are large, but 1 to 2 μB too high where those are about 2 μB or less. Plain r²SCAN also gives moments, small or large, to many metals that have no magnetic order.", "Without a U, r²SCAN can turn an insulating sulfide or selenide with moments into a metal, as r²SCAN did GaV₄S₈ in our tests, though most such metals had no gap in HSE06 either."], "caution": "Some of these results are doubtful; see the notes after them.", "values": {"magnetic_order": "antiferromagnetic", "kind_of_order_is_decided_in_this_method": true, "net_moment_μB_per_formula_unit": 0.0, "site_moments_μB": {"Ni": [1.07, -1.07], "Rh": [0.11, -0.11]}, "list_of_orders": [{"order": "the ground state's order (spins opposed in all of the Ni–Ni pairs at 4.03 Å and none at 5.71 Å)", "energy_meV_per_magnetic_atom": -21}, {"order": "spins opposed in all of the Ni–Ni pairs at 4.03 Å and 1/3 at 5.71 Å", "energy_meV_per_magnetic_atom": -16.8}, {"order": "spins opposed in half of the Ni–Ni pairs at 4.03 Å and all at 5.71 Å", "energy_meV_per_magnetic_atom": -3.7}, {"order": "parallel spins on Ni with Rh opposed", "energy_meV_per_magnetic_atom": 0}]}, "structure": {"cell": {"a": 5.731, "b": 5.677, "c": 5.699, "beta": 90.81}, "sites": [["Ni", "2a", 0, 0, 0], ["Rh", "2d", 0.5, 0, 0.5], ["S", "4e", 0.1047, 0.1063, 0.3948], ["S", "4e", 0.3936, 0.6075, 0.3911]], "relaxed_in": "r²SCAN", "starting_structure": "a calculated one from the Alexandria database"}, "ground_state": {"method": "r²SCAN", "program": "dft", "energy_above_hull_meV_per_atom": 48}, "notes_on_the_results": {"notes": ["By their coarse meshes of k-points, the list's energies can be several meV off.", "Spins are opposed in all of the Ni–Ni pairs at 4.02 Å and in none at 5.68 Å. The spins form alternating (001) layers, 2.8 Å apart.", "This is the lowest state found from 12 collinear starts. The list's distances and energies, per Ni, are from rougher runs with fewer k-points, on the structure relaxed from parallel spins. With the two compared states relaxed and with the full k-points, this state lies 24 meV per Ni below the state whose large Ni spins are parallel. The list leaves out further states, from +3.3 up."]}}